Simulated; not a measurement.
{"formula": "Sc4MgAgAl2", "space_group": "R-3m", "property": "optical response and colour of a metal", "method": {"name": "r²SCAN", "program": "dft", "known_error": "In our tests on 21 metals, its reflectance near 633 nm missed the measured one by 4 percentage points in the median, but by 19 to 28 in copper, TiN and AuAl₂, and in an earlier test by 38 in VN."}, "notes": ["The spectrum is that of independent particles, without local fields or spin–orbit coupling. The free electrons' damping isn't calculated, but taken as 0.1 eV. The transitions between bands are smeared by 0.1 eV, and their lifetimes, which would smooth peaks and dips, are left out.", "A reflectance is a flat surface's at normal incidence, and the colour is that of its mirror reflection in daylight. They and ε are means over polarisations. The film is free-standing and has that mean ε, and the sunlight is AM1.5G. The sphere is far smaller than the wavelength, and a value for a range is a mean over photon energy.", "The lowest plasmon is taken as the first energy at which ε₁ rises through zero with an ε₂ under 2, or under 5 if that zero is sharp. The strongest peak of energy loss can lie far higher. Over 8 eV ε₁ often grazes zero, so the plasmon can be many eV wide, and another zero could have counted. Its energy hasn't been tested against measurement."], "values": {"unscreened_plasma_energy_of_free_electrons_eV": 2.72, "polarisation_of_plasmon_and_onset": "none, as they are those of the mean ε", "lowest_plasmon_eV": 13.0, "interband_onset_eV": null, "reflectance_percent": {"450 nm": 50, "550 nm": 55, "633 nm": 55, "650 nm": 55}, "permittivity_at_633_nm": {"ε1": -1.6, "ε2": 19}, "interband_ε2": {"0.5 eV": 54, "0.75 eV": 29, "1 eV": 19, "1.25 eV": 29, "1.5 eV": 29, "2 eV": 19, "3 eV": 9.9, "5 eV": 7.1}, "plasmonic_quality_−ε1/ε2_at_633_nm": 0.08, "colour_CIELAB": {"L*": 79, "a*": -1, "b*": 4, "C*": 4}, "sunlight_absorbed_by_an_opaque_piece_percent": 45, "daylight_through_a_10_nm_film_percent": 26, "width_of_hyperbolic_range_eV": 0.0, "absorption_of_a_small_sphere_in_water_um2_per_um3": {"400 to 700 nm": 20, "700 to 1350 nm": 4.8}, "mean_interband_ε2_from_800_to_2500_nm": 30}, "structure": {"cell": {"a": 4.863, "c": 23.875}, "sites": [["Sc", "6c", 0, 0, 0.1283], ["Sc", "6c", 0, 0, 0.3788], ["Mg", "3a", 0, 0, 0], ["Ag", "3b", 0, 0, 0.5], ["Al", "6c", 0, 0, 0.2542]], "relaxed_in": "r²SCAN", "starting_structure": "a calculated one from the Alexandria database"}, "ground_state": {"method": "r²SCAN", "program": "dft", "energy_above_hull_meV_per_atom": 6, "magnetic_order": "none"}, "notes_on_the_results": {"notes": ["The mean ε₁ first rises through zero at 0.40 eV, but with an ε₂ of 61 that is too damped to count as a plasmon. The lowest zero that is sharp, or has little loss, is the plasmon at 13.00 eV.", "Up to 8 eV, the mean ε₂ of the transitions between bands has local peaks of 32 at 1.4 eV and 12 at 5.8 eV. It is already over 1 at 0.3 eV, the lowest energy that is looked at, so no onset is given. A clear window, in which it stays under 1 just above the plasmon, is looked for only where the plasmon lies under 5 eV.", "Between 0.5 and 5 eV, a small sphere of it in water absorbs with its most prominent peak at 3.66 eV, where its cross-section for each volume is 52 μm² per μm³ and ε is −0.97 + 6.0i for the polarisation that absorbs most. The sphere's plasmon needs ε₁ near −3.5 and a small ε₂.", "From 0.40 eV to 0.51 eV, ε₁ is negative for one polarisation and positive for another, and that is the widest of several such stretches. But to count as hyperbolic it has to be larger in size than ε₂ in both, and no such range is 0.05 eV wide. Within that stretch it comes nearest at 0.49 eV, where ε is 2.1 + 61i across c and −2.0 + 59i along c."]}, "run_times": {"this_property": ["r²SCAN single point with independent-particle optics (8 atoms, 392 k-points, 109 bands, k·p interpolation between the k-points): 59 s on 4 vCPUs (AMD EPYC)."]}}